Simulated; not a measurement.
{"formula": "Ba5P4", "space_group": "Pnma", "property": "surface energy and band edges", "of": {"face": "(1 0 0)", "termination": "2 Ba, with 2 Ba at 0.31 Å and P at 0.62 Å beneath it as cut"}, "method": {"name": "r²SCAN+rVV10 on a slab, with HSE06 for the band edges that are marked so", "program": "dft", "known_error": "In our tests on ten faces, ionisation energies were on average 0.4 eV off in HSE06 and 0.8 in r²SCAN, and up to 1.1 and 1.7 too low (MgO), and seven faces' affinities 0.3 and 0.4 eV off on average, and up to 0.9 and 1.2; the surface energy is untested."}, "notes": ["The band edges are the crystal's own, and leave out the face's states in the gap.", "The slab is bare and stoichiometric. A learned potential (PET-OMat) chose its cut and starting positions, from which r²SCAN+rVV10 relaxed it, with its middle held. A reconstruction may have been missed.", "The remaining notes are on the crystal's structure and ground state.", "The gap in r²SCAN+rVV10 is typically 20 to 30% too narrow, by our tests."], "caution": "Some of these results are doubtful; see the notes after them.", "values": {"surface_energy_J_per_m2": 0.66, "ionisation_energy_eV": 2.21, "electron_affinity_eV": 1.05, "ionisation_energy_hse06_eV": 2.31, "electron_affinity_hse06_eV": 0.75, "gap_at_face_eV": 0.8, "empty_surface_states_below_conduction_bottom_eV": 0.36, "tensile_surface_stress_averaged_over_directions_N_per_m": 0.1, "outer_atoms_move_out_from_slab_middle_A": {"Ba": -0.31}}, "structure": {"cell": {"a": 8.346, "b": 16.501, "c": 8.432}, "sites": [["Ba", "4c", 0.2398, 0.25, 0.0075], ["Ba", "8d", 0.0618, 0.1012, 0.6721], ["Ba", "8d", 0.0991, 0.6041, 0.844], ["P", "4c", 0.1366, 0.25, 0.4154], ["P", "4c", 0.332, 0.25, 0.6071], ["P", "8d", 0.2416, 0.0521, 0.0139]], "relaxed_in": "r²SCAN+rVV10", "starting_structure": "a measured one from the Crystallography Open Database", "slab": {"atoms": 108, "thickness_A": 25.0, "surface_cell": {"a": 8.43, "b": 16.5, "gamma": 90.0}}}, "ground_state": {"method": "r²SCAN+rVV10", "program": "dft", "energy_above_hull_meV_per_atom": 0, "magnetic_order": "none"}, "notes_on_the_results": {"notes": ["The lowest of the face's empty states lies only 1.42 eV under the vacuum level, and so may reach well outside the face.", "The cut breaks 11.5 Ba–P (3.20 to 3.63 Å) bonds per nm², besides 2.9 Ba–P (3.80 Å) contacts, for the two new faces together."]}, "run_times": {"this_property": ["The learned potential PET-OMat, first guess at the structure, which DFT may not use (36 atoms): 12 s on 4 vCPUs (AMD EPYC).", "The learned potential PET-OMat, screening and relaxations of candidate slabs, 4 runs: from 69 s (at most 128 atoms, 1 face) to 9.4 min (at most 128 atoms, 12 faces) on 16 vCPUs, summing to 16 min.", "r²SCAN+rVV10 relaxation in a fixed cell, 6 runs (cell with vacuum): from 28 s (36 atoms, 4 k-points, 7 steps) to 3.3 min (108 atoms, 6 k-points, 9 steps) on 16 vCPUs (AMD EPYC), summing to 8.9 min.", "r²SCAN+rVV10 single point, 12 runs: from 11 s (36 atoms, 4 k-points, cell with vacuum) to 2.1 min (108 atoms, 8 k-points, cell with vacuum) on 16 vCPUs (AMD EPYC), summing to 8.9 min.", "r²SCAN+rVV10 single point with band energies, 5 runs: from 6 s (36 atoms, 8 k-points, bands at 1 k-point) to 4.9 min (108 atoms, 8 k-points, bands at 14 k-points, cell with vacuum) on 16 vCPUs (AMD EPYC), summing to 10 min.", "HSE06 single point with band energies (36 atoms, 4 k-points, bands at 5 k-points): 42 s on 32 vCPUs (AMD EPYC).", "HSE06 single point, 3 runs (cell with vacuum): from 65 s (36 atoms, 4 k-points) to 2.0 min (72 atoms, 2 k-points) on 16 vCPUs, summing to 4.7 min.", "Together these used 13 vCPU-hours.", "These runs were for 3 cuts of its faces together."]}}